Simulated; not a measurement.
{"material": "amorphous SiO₂/largely crystalline HfO₂ with an oxide layer of 50% Lu and 50% Nb, at 3.6×10¹⁴ cations/cm²", "family": "thinner and thicker dipole layers between amorphous silica and largely crystalline hafnia", "design": {"dopant": "Lu", "codopant": "Nb", "share": 50, "cations": 4}, "added_cations_1e14_per_cm2": {"Lu": 1.81, "Nb": 1.81}, "method": "Learned potentials made this structure. NEP89 quenched the two films, and PET-MAD relaxed them, and then, with every mass set to 25 u, melted the middle of the stack at 5000 K, held it at 3200 K for 4.5 ps, cooled it to 1400 K in 9 ps and then to 100 K, and relaxed it. r²SCAN at 500 eV (PAW, Γ point, dipole correction) then relaxed it for up to 12 steps, towards 0.12 eV/Å. Atoms tagged 0 stayed where the potentials put them, and those tagged 2 moved as one body. The undoped stacks' and crystalline oxides' values were calculated beforehand in the DFT code, with the same PAW files. A threshold shift is the vacuum step of a blank, which is the same stack with a layer of HfO₂, less this stack's. The blank's layer has as many cations as this one. What HSE06 adds to the blank is taken from a blank with eight. No cell was tested for whether bonds still join the silica to the hafnia.", "check_against_measurements": "At this dose the method failed its check. With La, Al and Y, mean shifts from the blank were 0.165 V off, where predicting no shift gives 0.166, though the three came out in the measured order. From the stack with no layer, which wasn't the check's zero, they were 0.05 V off. The measured values were interpolated or scaled from other doses, and the other elements and quantities are unchecked at this one. No measured shift was compared for Lu. No measured shift was compared for Nb.", "limits": "There is no silicon channel, gate metal or fixed charge, and the layer was put at the interface by hand. The potentials have no explicit long-range electrostatics. PET-MAD's energies favour large dipoles more than r²SCAN's do, so it probably exaggerates differences between layers. The slab's free faces can set its gap. The melt's height is fixed by an assumed volume for each oxide, which the added thickness mostly repeats.", "note": "This is one small glass. Its step scatters from glass to glass by 0.6 to 1.2 V, depending on the layer, so only the mean of many is a prediction. A state's shares are as the DFT code divides it among the atoms, and another division would give other shares.", "zero_of_the_shifts": "The blank only adds HfO₂ to HfO₂, which should shift nothing, yet its vacuum step lies 0.21 ± 0.05 V from that of the stack with no layer, for an unknown cause. So the zero of these shifts is unsure by about that much, and those from the blank were mostly more negative than the measured ones. This layer's mean shift is negative from the blank and positive from the stack with no layer, so the calculation doesn't show which way it moves a threshold.", "threshold_shift_of_all_cells_V": {"mean": -0.045, "standard_error": 0.076, "cells": 127, "mean_from_the_stack_with_no_layer": 0.175}, "r2SCAN": {"vacuum_step_hafnia_less_silica_eV": -1.599, "slab_gap_eV": 3.584, "highest_filled_state_shares": {"O": 0.93, "Si": 0.02, "Hf": 0.01, "Lu": 0.04, "Nb": 0.0}, "lowest_empty_state_shares": {"O": 0.33, "Si": 0.0, "Hf": 0.08, "Lu": 0.0, "Nb": 0.59}, "threshold_shift_V": -0.073, "largest_force_left_eV_per_angstrom": 0.064, "dopants": {"Lu": {"effective_coordination_number": 5.1, "oxygen_bond_angstrom": 2.201, "share_of_its_oxygens_on_Si": 0.3, "share_of_its_oxygens_on_Hf": 0.7}, "Nb": {"effective_coordination_number": 5.3, "oxygen_bond_angstrom": 1.945, "share_of_its_oxygens_on_Si": 0.27, "share_of_its_oxygens_on_Hf": 0.73}}, "Si_O_Si_bridges": 43, "oxygens_on_one_Si": 10, "O_O_bonds": 0}, "structure_from_the_learned_potentials": {"cell_angstrom": [10.5, 10.5, 28.0], "elements": "O Si O O O O O O O O O O O Si Si Si O O Si Si O O O O Si Si O Si Si O Si O Si O O O O Si O Si Si O O O Si O O O O O Si O O O O O O O Si O Si O Si O O Si Si Si Si O O O Hf O O Hf Hf O O O O O O O O O O O O Hf O O O Hf O Hf O O O O O O Hf O Hf O O Hf Hf Hf O O Hf O O O Hf Hf O O O O Hf O Hf Hf O Hf O Hf O Hf O O Hf Hf O O O Hf O O O Hf Lu Lu Nb O O O Nb O O O O O", "tags": "011001110001000011001101111100011001001110000010100101100001111000110011111211222221112122211112112122211122112122221122112121221122211222111212111111111111", "positions_angstrom": [[9.02, 7.674, 6.123], [8.758, 7.282, 12.12], [5.489, 4.302, 11.964], [6.569, 7.898, 8.733], [5.704, 0.952, 7.775], [1.864, 8.869, 12.766], [7.348, 7.134, 12.873], [2.248, 1.887, 9.608], [7.184, 9.766, 6.185], [5.627, 4.313, 5.557], [6.888, 3.154, 7.442], [1.14, 3.814, 11.605], [9.786, 10.264, 6.083], [10.114, 6.482, 6.461], [3.222, 9.884, 6.403], [6.782, 3.162, 5.814], [9.652, 8.388, 12.936], [9.121, 9.024, 16.954], [4.653, 4.762, 6.823], [9.652, 3.538, 6.098], [3.53, 5.931, 10.63], [0.969, 6.299, 10.615], [3.261, 10.345, 7.955], [5.718, 2.754, 9.814], [4.869, 5.775, 11.528], [2.243, 5.989, 9.671], [2.135, 9.969, 10.36], [5.318, 4.004, 15.326], [9.175, 4.836, 8.72], [6.327, 1.685, 5.323], [5.993, 0.391, 6.251], [6.866, 9.848, 10.578], [2.727, 9.97, 11.903], [0.166, 2.249, 5.956], [3.303, 5.57, 6.398], [9.567, 5.836, 12.206], [5.41, 5.811, 7.789], [2.508, 6.942, 6.815], [4.526, 8.247, 15.101], [5.137, 2.846, 11.326], [7.706, 8.786, 9.534], [2.224, 7.022, 8.408], [3.272, 8.268, 6.323], [9.987, 6.098, 8.053], [8.67, 9.215, 6.614], [1.891, 0.118, 5.782], [8.58, 7.868, 10.584], [4.352, 3.371, 7.659], [5.681, 1.468, 11.997], [10.084, 5.055, 5.651], [0.534, 0.724, 6.485], [9.721, 4.304, 10.113], [1.067, 7.062, 6.104], [2.555, 0.863, 12.738], [5.971, 6.306, 10.521], [8.748, 9.251, 8.235], [8.274, 3.358, 5.242], [9.363, 3.619, 7.681], [5.638, 2.512, 8.248], [3.528, 3.023, 11.362], [5.882, 10.301, 11.873], [0.059, 10.236, 14.346], [0.097, 5.067, 11.224], [4.597, 10.316, 5.683], [0.81, 0.624, 8.115], [6.348, 6.304, 8.989], [2.22, 3.251, 10.438], [0.563, 8.825, 13.768], [2.168, 0.381, 9.005], [7.698, 5.417, 8.984], [6.426, 9.855, 13.361], [2.142, 4.401, 9.269], [0.442, 7.62, 17.001], [2.122, 8.976, 17.074], [7.391, 0.93, 18.782], [2.043, 0.787, 22.326], [2.148, 10.124, 18.674], [0.835, 2.486, 15.243], [3.792, 7.186, 22.757], [3.792, 9.993, 22.698], [7.291, 9.995, 22.706], [7.294, 1.936, 22.756], [3.793, 4.743, 22.703], [0.262, 3.654, 19.001], [7.201, 3.635, 18.771], [5.459, 9.267, 17.176], [9.032, 4.79, 20.75], [2.186, 6.481, 16.979], [9.041, 7.511, 20.942], [9.042, 0.789, 22.328], [5.541, 10.038, 20.744], [2.054, 3.747, 17.123], [9.076, 6.481, 17.025], [5.603, 10.483, 18.718], [0.301, 9.153, 19.032], [2.043, 6.038, 22.33], [7.356, 8.892, 19.033], [3.813, 6.206, 18.87], [9.031, 10.039, 20.744], [3.464, 1.077, 15.648], [7.29, 4.746, 22.711], [5.541, 4.79, 20.749], [5.544, 0.788, 22.329], [4.786, 4.089, 16.893], [5.554, 5.094, 18.604], [5.718, 5.503, 14.827], [3.792, 1.934, 22.756], [0.293, 3.374, 21.23], [7.512, 2.224, 17.07], [2.069, 5.148, 18.607], [2.04, 4.785, 20.747], [7.418, 0.586, 15.793], [3.794, 8.624, 21.227], [2.043, 2.259, 20.938], [5.543, 7.511, 20.944], [2.04, 10.034, 20.743], [3.845, 7.686, 17.322], [9.082, 5.055, 18.545], [0.29, 9.993, 22.695], [0.293, 7.186, 22.756], [3.791, 8.845, 19.085], [9.531, 1.277, 17.457], [0.293, 8.623, 21.226], [0.58, 7.76, 15.008], [7.292, 3.379, 21.233], [8.995, 10.176, 18.608], [7.294, 7.187, 22.758], [3.793, 3.375, 21.23], [0.346, 6.236, 18.718], [2.561, 2.088, 14.273], [0.294, 1.934, 22.755], [9.041, 6.04, 22.333], [5.545, 2.261, 20.944], [7.358, 6.148, 18.893], [7.421, 7.607, 17.379], [5.544, 6.039, 22.334], [9.043, 2.263, 20.942], [0.291, 4.744, 22.701], [7.233, 8.046, 15.36], [3.607, 2.343, 17.563], [3.804, 3.629, 19.141], [2.042, 7.508, 20.94], [5.485, 1.513, 17.265], [7.292, 8.628, 21.23], [8.545, 9.686, 14.775], [5.373, 10.42, 15.388], [0.343, 2.689, 17.05], [4.659, 6.774, 12.745], [3.786, 0.887, 18.975], [4.061, 3.417, 14.451], [5.844, 7.235, 14.192], [4.346, 9.707, 11.736], [5.622, 6.643, 17.198], [1.628, 1.36, 17.8], [9.176, 3.705, 16.931], [6.67, 3.157, 15.455]]}, "structure_after_r2SCAN": {"cell_angstrom": [10.5, 10.5, 28.0], "elements": "O Si O O O O O O O O O O O Si Si Si O O Si Si O O O O Si Si O Si Si O Si O Si O O O O Si O Si Si O O O Si O O O O O Si O O O O O O O Si O Si O Si O O Si Si Si Si O O O Hf O O Hf Hf O O O O O O O O O O O O Hf O O O Hf O Hf O O O O O O Hf O Hf O O Hf Hf Hf O O Hf O O O Hf Hf O O O O Hf O Hf Hf O Hf O Hf O Hf O O Hf Hf O O O Hf O O O Hf Lu Lu Nb O O O Nb O O O O O", "tags": "011001110001000011001101111100011001001110000010100101100001111000110011111211222221112122211112112122211122112122221122112121221122211222111212111111111111", "positions_angstrom": [[9.02, 7.674, 6.123], [8.92, 7.276, 11.99], [5.544, 4.312, 11.877], [6.569, 7.898, 8.733], [5.704, 0.952, 7.775], [2.161, 8.655, 12.581], [7.471, 7.242, 12.666], [2.314, 1.872, 9.633], [7.184, 9.766, 6.185], [5.627, 4.313, 5.557], [6.888, 3.154, 7.442], [1.156, 3.771, 11.584], [9.786, 10.264, 6.083], [10.114, 6.482, 6.461], [3.222, 9.884, 6.403], [6.782, 3.162, 5.814], [9.915, 8.308, 12.782], [9.554, 9.005, 16.693], [4.653, 4.762, 6.823], [9.652, 3.538, 6.098], [3.508, 5.983, 10.715], [0.959, 6.252, 10.579], [3.261, 10.345, 7.955], [5.681, 2.746, 9.806], [4.89, 5.791, 11.538], [2.276, 5.992, 9.683], [2.184, 9.921, 10.309], [5.806, 3.93, 15.066], [9.175, 4.836, 8.72], [6.327, 1.685, 5.323], [5.993, 0.391, 6.251], [7.012, 9.89, 10.485], [2.928, 9.844, 11.77], [0.166, 2.249, 5.956], [3.303, 5.57, 6.398], [9.589, 5.778, 12.178], [5.41, 5.811, 7.789], [2.508, 6.942, 6.815], [4.876, 8.257, 15.0], [5.169, 2.841, 11.33], [7.754, 8.763, 9.49], [2.224, 7.022, 8.408], [3.272, 8.268, 6.323], [9.987, 6.098, 8.053], [8.67, 9.215, 6.614], [1.891, 0.118, 5.782], [8.701, 7.838, 10.466], [4.352, 3.371, 7.659], [5.728, 1.448, 11.951], [10.084, 5.055, 5.651], [0.534, 0.724, 6.485], [9.732, 4.263, 10.09], [1.067, 7.062, 6.104], [2.801, 0.697, 12.644], [5.944, 6.35, 10.504], [8.748, 9.251, 8.235], [8.274, 3.358, 5.242], [9.363, 3.619, 7.681], [5.638, 2.512, 8.248], [3.538, 2.992, 11.474], [6.013, 10.296, 11.752], [0.468, 10.079, 14.188], [0.116, 5.009, 11.202], [4.597, 10.316, 5.683], [0.81, 0.624, 8.115], [6.348, 6.304, 8.989], [2.269, 3.236, 10.461], [0.882, 8.651, 13.593], [2.168, 0.381, 9.005], [7.698, 5.417, 8.984], [6.607, 9.876, 13.208], [2.252, 4.392, 9.297], [0.889, 7.589, 16.793], [2.577, 8.963, 16.804], [7.876, 0.924, 18.521], [2.532, 0.771, 22.049], [2.616, 10.113, 18.397], [1.285, 2.475, 14.982], [4.282, 7.17, 22.48], [4.281, 9.977, 22.421], [7.78, 9.979, 22.429], [7.783, 1.92, 22.479], [4.282, 4.728, 22.426], [0.743, 3.63, 18.723], [7.69, 3.623, 18.507], [5.988, 9.24, 16.97], [9.522, 4.774, 20.473], [2.649, 6.47, 16.744], [9.531, 7.496, 20.665], [9.531, 0.774, 22.051], [6.03, 10.022, 20.468], [2.532, 3.744, 16.846], [9.517, 6.472, 16.798], [6.083, 10.493, 18.469], [0.773, 9.125, 18.75], [2.532, 6.022, 22.053], [7.851, 8.883, 18.792], [4.298, 6.191, 18.611], [9.521, 10.023, 20.467], [3.879, 1.092, 15.425], [7.78, 4.73, 22.434], [6.031, 4.774, 20.472], [6.033, 0.773, 22.053], [5.284, 4.046, 16.63], [6.016, 5.071, 18.328], [6.243, 5.407, 14.56], [4.282, 1.918, 22.479], [0.783, 3.359, 20.953], [7.999, 2.214, 16.81], [2.555, 5.132, 18.34], [2.53, 4.77, 20.471], [7.851, 0.567, 15.574], [4.284, 8.608, 20.95], [2.533, 2.243, 20.662], [6.032, 7.495, 20.668], [2.529, 10.019, 20.466], [4.299, 7.682, 17.071], [9.53, 5.039, 18.278], [0.78, 9.978, 22.419], [0.783, 7.17, 22.479], [4.257, 8.842, 18.818], [10.001, 1.264, 17.185], [0.782, 8.607, 20.949], [0.936, 7.57, 14.797], [7.782, 3.364, 20.956], [9.468, 10.164, 18.338], [7.783, 7.172, 22.482], [4.283, 3.359, 20.953], [0.812, 6.209, 18.463], [2.981, 2.075, 14.015], [0.784, 1.919, 22.478], [9.531, 6.024, 22.056], [6.034, 2.246, 20.667], [7.8, 6.137, 18.64], [7.855, 7.599, 17.144], [6.033, 6.023, 22.057], [9.532, 2.247, 20.665], [0.781, 4.728, 22.424], [7.631, 8.016, 15.132], [4.069, 2.326, 17.294], [4.28, 3.623, 18.869], [2.532, 7.493, 20.664], [5.951, 1.502, 17.015], [7.782, 8.612, 20.953], [8.944, 9.649, 14.583], [5.776, 10.443, 15.198], [0.816, 2.682, 16.8], [4.779, 6.73, 12.811], [4.248, 0.874, 18.701], [4.536, 3.352, 14.22], [6.156, 7.188, 14.091], [4.534, 9.621, 11.51], [6.076, 6.606, 16.895], [2.084, 1.355, 17.551], [9.649, 3.699, 16.662], [7.156, 3.082, 15.17]]}, "run_times": ["melt and quench of 2 cells with the learned potential PET-MAD, 64 runs (156 atoms): 2,317 to 8,830 s each on 4 vCPUs (AMD EPYC, Intel Xeon).", "r²SCAN relaxation, 128 runs (156 atoms): 82 to 700 s each on 16 vCPUs (AMD EPYC, Intel Xeon).", "HSE06 single point, 4 runs (156 atoms): 394 to 645 s each on 16 vCPUs (AMD EPYC, Intel Xeon)."]}